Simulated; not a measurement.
{"formula": "Ba4Sr2La2Co4O15", "space_group": "Cc", "property": "Bader charges", "method": {"name": "r²SCAN+U (U = 2.3 eV on Co), with Bader's analysis of the density", "program": "our DFT code", "known_error": "In our tests on over 100 crystals, our DFT code's and VASP's mean charges of an element differed by 0.01 e in the median, and by about 0.3 e at most, in perchlorates, where our DFT code's match a calculation with all the electrons."}, "notes": ["Sites are numbered by element in the order of the structure's list, and are given only where an element's atoms differ by 0.05 e or more.", "A Bader charge is not an oxidation state: in a salt it's usually smaller, and in an alloy it also counts how the atoms share the space.", "Our own script averages the atoms' charges, and gives any maximum of the density on a bond between two like atoms of a non-metal or metalloid to those atoms.", "The remaining notes are on the crystal's structure and ground state.", "In our tests on oxides, the gap in r²SCAN with a U missed measured ones by 0.5 eV on average, and was about as often too wide as too narrow.", "r²SCAN+U can choose the wrong magnetic order, or give one to a crystal that really has none."], "caution": "The crystal's structure or ground state is in some doubt; see the notes after the results.", "structure": {"cell": {"a": 11.759, "b": 20.422, "c": 6.896, "beta": 90.67}, "sites": [["Ba", "4a", 0, 0.0859, 0], ["Ba", "4a", 0.0182, 0.4128, 0.4916], ["Ba", "4a", 0.2629, 0.1745, 0.4997], ["Ba", "4a", 0.2626, 0.3331, 0.1824], ["Sr", "4a", 0.2603, -0.0001, 0.6765], ["Sr", "4a", 0.4747, 0.2616, 0.8384], ["La", "4a", 0.0457, 0.2619, 0.8391], ["La", "4a", 0.2599, 0.4769, 0.8329], ["Co", "4a", 0.0203, 0.4124, 0.0002], ["Co", "4a", 0.2607, 0.1739, 0.0061], ["Co", "4a", 0.262, 0.3326, 0.6434], ["Co", "4a", 0.5001, 0.411, 0.0028], ["O", "4a", 0.0349, 0.1623, 0.6427], ["O", "4a", 0.1182, 0.0418, 0.4122], ["O", "4a", 0.1205, 0.4705, 0.1314], ["O", "4a", 0.1327, 0.3773, 0.83], ["O", "4a", 0.1328, 0.1949, 0.1389], ["O", "4a", 0.1423, 0.2934, 0.5098], ["O", "4a", 0.2593, 0.2479, 0.8343], ["O", "4a", 0.2637, 0.4163, 0.4962], ["O", "4a", 0.2715, 0.0911, 0.9128], ["O", "4a", 0.3831, 0.376, 0.8318], ["O", "4a", 0.3865, 0.2927, 0.4949], ["O", "4a", 0.3958, 0.1944, 0.1467], ["O", "4a", 0.3952, 0.0436, 0.4198], ["O", "4a", 0.3987, 0.4678, 0.1346], ["O", "4a", 0.4937, 0.1634, 0.6325]], "relaxed_in": "r²SCAN+U (U = 2.3 eV on Co)", "starting_structure": "a calculated one from the Materials Project"}, "values": {"mean_charges_e": {"Ba": 1.56, "Sr": 1.6, "La": 2.11, "Co": 1.55, "O": -1.32}, "charges_of_unlike_sites_e": {"Co1": 1.52, "Co2": 1.51, "Co3": 1.64, "Co4": 1.51, "O1": -1.31, "O2": -1.32, "O3": -1.34, "O4": -1.32, "O5": -1.31, "O6": -1.28, "O7": -1.32, "O8": -1.34, "O9": -1.33, "O10": -1.32, "O11": -1.35, "O12": -1.34, "O13": -1.33, "O14": -1.33, "O15": -1.31}, "mean_basin_volumes_Å3": {"Ba": 23.5, "Sr": 16.2, "La": 17.2, "Co": 9.3, "O": 14.4}}, "ground_state": {"method": "r²SCAN+U", "program": "our DFT code", "energy_above_hull_meV_per_atom": 0, "magnetic_order": "ferrimagnetic", "kind_of_order_is_decided_in_this_method": false}, "notes_on_the_results": {"notes": ["The remaining notes are on the crystal's structure and ground state.", "The magnetic order is undecided, since the lowest states are too close to rank with confidence."]}, "run_times": {"this_property": ["Our DFT code, r²SCAN+U single point with Bader charges (54 atoms, 48 k-points, spin-polarised): 14 min on 16 vCPUs (Intel Xeon)."]}}